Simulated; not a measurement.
{"property": "adsorption energy", "adsorbate": "O3", "adsorbate_name": "ozone", "adsorbate_formula": "O3", "surface": "bare NiO(100)", "series": ["Adsorption of oxidants on bare NiO(100), changing the oxidant", "Adsorption of O3 on bare oxides, changing the oxide"], "definition": "The energy of the slab with one adsorbate, less those of the relaxed clean slab and the free adsorbate, so that a negative one means binding. It has no zero-point, thermal or spin–orbit term.", "method": "Plane-wave PAW DFT, with a dipole correction and Gaussian smearing of 0.01 eV, extrapolated to none. r²SCAN+rVV10 relaxed the slabs at a cutoff of 570 eV with the Γ point. rev-vdW-DF2, RPBE-D3 and HSE06-D3 are self-consistent single points on those structures, at 510 eV. D3 is the dftd3 library's, with zero damping for RPBE and Becke–Johnson damping for HSE06. The free adsorbate is in a box, at Γ. The DFT code's cutoffs are the middle of a smooth edge, and its single points have its search for lower electronic states. Its runs with the adsorbate are spin-polarised, with a free moment. This state may have a partly filled band, so it and the clean slab also had single points with a Γ-centred 3×3 mesh. Those move its energy in r²SCAN+rVV10 only by 0.03 eV (1% of the first value), and the first mesh's values are kept.", "slab": "The slab was cut from the bulk crystal, with 3 planes, of which the lowest is held. Its (111) planes of Ni have opposed moments, and the lattice is cubic, at that state's relaxed volume. Its back is bare and relaxed. Its cell has 48 Ni and 48 O, and one adsorbate on one side, which is 0.73 per nm².", "search": "The learned potential PET-MAD with D3 and another learned potential proposed poses from 208 starts and 24 further moves. DFT took a few steps in 6 trials, and went on to relax 2. The search was for the whole molecule, and didn't look for its reactions, whose products may lie much lower. Starts were put in contact, so a barrier may lie between the gas and a structure here.", "known_errors": "Against 25 measured energies of small molecules on bare MgO, TiO₂ and ZnO, r²SCAN+rVV10 passed our check. It missed them by 0.12 eV on average (20% of their mean), always binding too strongly, and changes between like cases by 0.08 eV (23%). The other methods' errors in the energies were 9% in rev-vdW-DF2, 17% in RPBE-D3, 24% in HSE06-D3 and 19% in ωB97M-V. None of those faces was magnetic, so this case counts as unchecked. In 76 adsorptions of molecules on silicon and, less often, its oxide and nitride, mostly weak ones, the mean differences from our values corrected to CCSD(T) were 8% (0.05 eV) for r²SCAN+rVV10, 10% for rev-vdW-DF2, 12% for ωB97M-V, 15% for RPBE-D3 and 17% for HSE06-D3. In 70 random cases, two searches that were at least as thorough as this one differed by over 0.05 eV in five (by up to 1.2 eV, or about 50%), and in a sixth only one of them found a minimum with the molecule whole. So a lower structure is missed in a few per cent or more. In 25 cases, 1.3 to 2 times the area moved the energy by 0.02 eV on average (1%), and 0.19 at most. In 27 cases on nine crystalline faces, a slab half as thick again moved it by 0.01 eV on average (1%) and 0.08 at most, but on rutile TiO₂(110) the thickness moved it by up to 0.3 eV (12%).", "notes": ["No Hubbard U is applied to Ni."], "doubts": ["Some of these results are doubtful; see the notes after them."], "adsorption_energy_eV": {"r²SCAN+rVV10": -1.98, "rev-vdW-DF2": -2.27, "RPBE-D3": -1.82, "HSE06-D3": -0.98}, "agreement": "The 4 functionals agree on the sign. They span 1.29 eV, or 65% of r²SCAN+rVV10's value.", "log10_of_the_desorption_rate_per_s": {"about": "Only an estimate, which takes the binding energy for the barrier. Its prefactor of 1e16 per second is assumed, and could be off by two or three powers of ten. Each 0.1 eV of error in the energy is about another, and r²SCAN+rVV10 mostly binds too strongly, so the true rate is probably higher, and may lie outside the range. A reaction may come first.", "150 °C": {"r²SCAN+rVV10": -8, "range_over_the_functionals": [-11, 4]}, "300 °C": {"r²SCAN+rVV10": -1, "range_over_the_functionals": [-4, 7]}}, "in_r²SCAN+rVV10": {"geometry": {"about": "A bond here is a distance within 0.4 Å of the sum of two covalent radii, or 0.3 Å with H.", "binding": "2 of its O are each bonded to 1 Ni of the surface.", "bonds_to_the_surface": {"adsorbate O (which had bonds to 1 O) to surface Ni (which had bonds to 5 O)": {"ang": [1.94, 1.96], "bond_index_ICOBI": [0.32, 0.31]}}, "height_of_its_lowest_O_over_the_outermost_Ni_and_O_ang": 2.02, "its_most_changed_bonds_free_and_adsorbed_ang": {"O–O": [[1.257, 1.361], [1.257, 1.349]]}, "largest_move_in_the_slab_but_for_H_ang": {"O": 0.25}, "shortest_distance_to_its_periodic_images_ang": 9.47}, "parts_of_the_energy_eV": {"straining_the_slab": 0.75, "straining_the_adsorbate": 0.44, "joining_the_two_in_those_shapes": -3.17}, "rVV10's_term_within_the_whole_eV": -0.21, "bader_charges_e": {"net_on_the_adsorbate's_atoms": -0.76, "at_its_closest_bonds_before_and_after": {"adsorbate O (which had bonds to 1 O)": [-0.12, -0.42], "surface Ni (which had bonds to 5 O)": [1.25, 1.31]}}, "dipole_of_the_free_adsorbate_debye": 0.65, "shift_of_the_vacuum_level_on_adsorption_eV": 0.78, "moments_muB": {"free_adsorbate": 0.0, "clean_slab": 0.0, "slab_with_the_adsorbate": 0.0, "of_which_on_the_adsorbate_by_hirshfeld": -0.87, "sum_of_the_slab's_atoms'_sizes_clean_and_covered": [77.9, 77.4]}, "vibrations": {"about": "Harmonic and unscaled. The slab is fixed but for atoms bonded to the adsorbate (unless 6.5 or more times as heavy as their partner), so some modes are partly the slab's. The zero-point change is with all of it fixed. The adsorbed list has only modes with over 12% of their kinetic energy on the adsorbate. Modes against the surface are rough, and those under 100 cm⁻¹ aren't listed.", "free_per_cm": [1244, 1152, 749], "adsorbed_per_cm": [1006, 780, 626, 423, 359, 257, 197, 193, 169, 151, 115, 104], "change_of_zero_point_energy_on_adsorption_eV": 0.03}, "other_relaxed_structures": [{"binding": "1 of its O is bonded to 1 Ni of the surface.", "closest_bonds": ["adsorbate O (which had bonds to 1 O) to surface Ni (which had bonds to 5 O), 1.88 Å"], "energy_from_the_same_zero_eV": -1.3}], "structure": {"about": "In Å, from the slab's nearest atom, with z along the outward normal.", "cell_ang": [[11.737, 0.0, 0.0], [0.0, 11.737, 0.0], [0.0, 0.0, 21.0]], "adsorbate": ["O 2.51 0.30 1.88", "O 1.45 -0.25 2.52", "O 0.23 -0.13 1.92"], "nearest_atoms_of_the_slab": ["Ni 0.00 0.00 0.00", "Ni 2.84 -0.02 -0.02", "O 1.40 1.51 -0.38", "O 1.42 -1.53 -0.20", "O 4.35 1.48 -0.15", "O -1.53 -1.47 -0.16", "O -1.52 1.48 -0.15", "O 4.35 -1.48 -0.15", "Ni 2.88 2.92 -0.15", "Ni -0.06 -2.93 -0.14", "Ni -0.08 2.94 -0.16", "Ni -2.98 0.00 -0.14", "Ni 2.88 -2.94 -0.15", "Ni 5.80 0.00 -0.13"]}}, "orbital_levels_from_the_vacuum_eV": {"about": "A thin slab's edges differ from a thick crystal's, and may be those of either face. An empty level within 1.2 eV of the vacuum is left out.", "r²SCAN+rVV10": {"clean_slab_over_the_whole_zone": {"highest_filled": -4.78, "lowest_empty": -2.9}, "free_adsorbate": {"highest_filled": -8.2, "lowest_empty": -6.0}, "with_the_adsorbate_on_the_mesh": {"highest_filled": -5.41, "lowest_empty": -5.15, "shares_of_those_on_the_adsorbate": [0.01, 0.01]}}, "HSE06": {"clean_slab_over_the_whole_zone": {"highest_filled": -5.59, "lowest_empty": -2.0}, "free_adsorbate": {"highest_filled": -9.38, "lowest_empty": -5.45}, "with_the_adsorbate_on_the_mesh": {"highest_filled": -6.32, "lowest_empty": -4.83, "shares_of_those_on_the_adsorbate": [0.0, 0.01]}}}, "notes_on_the_results": {"doubts": ["With the adsorbate the slab has little or no gap in r²SCAN+rVV10, so the energy may depend more than usual on the cell, the mesh and the functional."]}, "runs_below": "They are those on the slab with its adsorbate, and any that ran out of memory. The references' had like inputs, and are left out with their warnings. The first steps were stopped after six on purpose, which the DFT code can call a failure.", "run_times": ["relaxations with a learned potential, and not DFT (99 atoms): 8 s on one shared H100.", "search for poses with the learned potential PET-MAD-S 1.6.0 and D3 (99 atoms): 417 s on 16 vCPUs (Intel Xeon).", "r²SCAN+rVV10 first steps from several poses in the DFT code, 2 runs (99 atoms): 273 to 1,021 s each on 8 vCPUs (AMD EPYC, Intel Xeon).", "r²SCAN+rVV10 relaxation, 2 runs (99 atoms): 209 to 437 s each on 8 vCPUs (Intel Xeon).", "r²SCAN+rVV10 forces at displaced structures, for vibrations, in the DFT code (99 atoms): 2,911 s on 8 vCPUs (Intel Xeon).", "r²SCAN+rVV10 single point, 2 runs (99 atoms): 386 to 554 s each on 8 vCPUs (Intel Xeon).", "rev-vdW-DF2 and RPBE single points (99 atoms): 299 s on 8 vCPUs (AMD EPYC).", "HSE06 single point (99 atoms): 3,144 s on 8 vCPUs (Intel Xeon).", "r²SCAN+rVV10 single point (99 atoms): 769 s on 16 vCPUs (Intel Xeon)."]}